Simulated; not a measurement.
{"formula": "CaB2O(OH)6·2H2O", "space_group": "P-1", "property": "vacancy", "of": {"defect": "H vacancy", "site": ["H", "2i", 0.3975, 0.4197, 0.4464], "charge": 0}, "method": {"name": "r²SCAN+rVV10 supercell, relaxed in a fixed cell", "program": "dft", "known_error": "In 25 pure metals the vacancy's energy was 0.3 eV from the measured one on average and up to 1.1 eV off, and five vacancies other than O's in compounds with a gap were 0.2 to 1.1 eV too low; no alloy or metallic compound was checked, and of magnetic compounds only two oxides, whose O vacancies were 0.3 and 0.9 eV too high."}, "notes": ["It is in a supercell of 132 atoms that repeats every 8.9 Å.", "In the compound the chemical potential of H is at most its element's, and wherever it is lower, the vacancy costs less by as much.", "Only the neutral defect was calculated, though in a crystal with a gap a charged one may cost less.", "An element's sites are numbered in the order in which the structure lists them.", "The remaining notes are on the crystal's structure and ground state.", "The gap in r²SCAN+rVV10 is typically 20 to 30% too narrow, by our tests."], "structure": {"cell": {"a": 6.451, "b": 7.709, "c": 8, "alpha": 68.81, "beta": 68.27, "gamma": 74.08}, "sites": [["Ca", "2i", 0.0952, 0.501, 0.2366], ["H", "2i", 0.0873, 0.1766, 0.6062], ["H", "2i", 0.1525, 0.7513, 0.4205], ["H", "2i", 0.2106, 0.1952, 0.0451], ["H", "2i", 0.1781, 0.8999, 0.0422], ["H", "2i", 0.2625, 0.9954, 0.2731], ["H", "2i", 0.3063, 0.934, 0.4763], ["H", "2i", 0.3805, 0.982, 0.6937], ["H", "2i", 0.4078, 0.2663, 0.7043], ["H", "2i", 0.3975, 0.4197, 0.4464], ["H", "2i", 0.5083, 0.3243, 0.9939], ["B", "2i", 0.1244, 0.8219, 0.8435], ["B", "2i", 0.3499, 0.4991, 0.7926], ["O", "2i", 0.0138, 0.7068, 0.4422], ["O", "2i", 0.1186, 0.0944, 0.1175], ["O", "2i", 0.1522, 0.6461, 0.8058], ["O", "2i", 0.2061, 0.784, 0.006], ["O", "2i", 0.2412, 0.9692, 0.6814], ["O", "2i", 0.3016, 0.3845, 0.6995], ["O", "2i", 0.3557, 0.3832, 0.9857], ["O", "2i", 0.3619, 0.9123, 0.3503], ["O", "2i", 0.4319, 0.4363, 0.3124]], "relaxed_in": "r²SCAN+rVV10", "starting_structure": "a measured one from the Crystallography Open Database"}, "values": {"formation_energy_with_its_atom_put_in_its_element_eV": 2.95, "the_same_with_no_atom_moved_eV": 3.06, "element_as": "H₂ molecules", "change_of_net_moment_muB": 1.0}, "ground_state": {"method": "r²SCAN+rVV10", "program": "dft", "energy_above_hull_meV_per_atom": 0, "magnetic_order": "none"}, "notes_on_the_results": {"notes": ["Of the sites that DFT relaxed, the cheapest is H9.", "Relaxing moves the nearest atom, O, by 0.15 Å outwards.", "The crystal's gap in r²SCAN+rVV10 is 5.89 eV, and the vacancy leaves 1.0 empty states in it, about 1.6 eV above the valence band.", "A learned potential (PET-OMat) gave DFT its first guesses. It also pushed the atoms around this vacancy to look for other minima, and the lowest that it reached in that way led DFT to the same energy as another starting structure. Also relaxed: H3, 0.02 eV higher (its largest move is H's 0.13 Å); H7, 0.03 eV higher (its largest move is O's 0.24 Å); H10, 0.04 eV higher (its largest move is O's 0.22 Å); H8, 0.07 eV higher; H4, 0.07 eV higher; H5 from the undistorted crystal, 0.20 eV higher; H2, 0.22 eV higher; H1, 0.33 eV higher. H6 doesn't count, since on relaxing a neighbour moves into the vacancy."]}, "run_times": {"this_property": ["The learned potential PET-OMat, relaxations of a supercell with a vacancy (131 atoms, 10 defect positions): 9.6 min on 16 vCPUs (AMD EPYC).", "r²SCAN+rVV10 relaxation in a fixed cell, 29 runs (8 k-points): from 27 s (132 atoms, 5 steps) to 3.0 min (131 atoms, spin-polarised, 17 steps) on 16 vCPUs (AMD EPYC), summing to 37 min.", "r²SCAN+rVV10 single point, 48 runs: from 6 s (44 atoms, 24 k-points) to 2.0 min (131 atoms, 18 k-points, spin-polarised) on 16 vCPUs (AMD EPYC), summing to 39 min.", "Together these used 23 vCPU-hours.", "Its runs, timed or not, include those on the perfect crystal, but not any shared ones behind its element's energy."]}}